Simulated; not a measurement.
{"formula": "RbNaMgP2O7", "space_group": "Pna2_1", "property": "spin–orbit splittings at the band edges", "method": {"name": "r²SCAN with spin–orbit coupling", "program": "dft", "known_error": "In our tests on 11 semiconductors with no atom heavier than tellurium, r²SCAN's split-off energies were typically 5% under the measured ones (in Carrier and Wei, arXiv:cond-mat/0403409), while its gaps are usually too narrow, and its spin splittings have had only one test against measurement (Sakano et al., arXiv:1205.3005)."}, "notes": ["The bands, and so the gap, were made self-consistent with spin–orbit coupling, with no atom moved.", "The remaining notes are on the crystal's structure and ground state.", "The gap in r²SCAN is typically 20 to 30% too narrow, by our tests."], "structure": {"cell": {"a": 14.702, "b": 5.161, "c": 9.472}, "sites": [["Rb", "4a", 0.0929, 0.0126, 0], ["Na", "4a", 0.1471, 0.5453, 0.3319], ["Mg", "4a", 0.1835, 0.0073, 0.5854], ["P", "4a", 0.0531, 0.4863, 0.6161], ["P", "4a", 0.2164, 0.4978, 0.7757], ["O", "4a", 0.0458, 0.5252, 0.1527], ["O", "4a", 0.0847, 0.7421, 0.5531], ["O", "4a", 0.0873, 0.2633, 0.5246], ["O", "4a", 0.107, 0.4565, 0.7684], ["O", "4a", 0.2341, 0.784, 0.7474], ["O", "4a", 0.2419, 0.413, 0.9234], ["O", "4a", 0.2432, 0.8156, 0.1661]], "relaxed_in": "r²SCAN", "starting_structure": "a measured one from the Crystallography Open Database"}, "values": {"r²SCAN_gap_without_the_coupling_eV": 5.07, "r²SCAN_gap_with_the_coupling_eV": 5.07, "valence_top_at": "Γ", "conduction_bottom_at": "Γ", "valence_spin_splitting_meV": 0, "valence_spin_splitting_coefficient_α_eV_Å": "under 0.05", "conduction_spin_splitting_meV": 0, "conduction_spin_splitting_coefficient_α_eV_Å": "under 0.05"}, "ground_state": {"method": "r²SCAN", "program": "dft", "energy_above_hull_meV_per_atom": 0, "magnetic_order": "none"}, "notes_on_the_results": {"notes": ["Without the coupling, neither edge is a threefold level that lies clear of the other bands, so no split-off energy is given.", "Spins at the valence edge: the band's two branches lie within 1 meV of each other. Near Γ they have no splitting that is linear in k, or one with a coefficient under 0.05 eV Å.", "Spins at the conduction edge: the band's two branches lie within 1 meV of each other. Near Γ they have no splitting that is linear in k, or one with a coefficient under 0.05 eV Å."]}, "run_times": {"this_property": ["r²SCAN+SOC single point with band energies (48 atoms, 16 k-points, with a search for the band edges over many further k-points): 4.5 min on 16 vCPUs (AMD EPYC)."]}}